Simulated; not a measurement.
{"formula": "PbBrF", "space_group": "P4/nmm", "property": "relaxed structure and ground state", "method": {"name": "rVV10", "program": "VASP 6.6.1", "in_general": "The crystal is relaxed with density functional theory in VASP, a plane-wave PAW code, using rVV10, a nonlocal van der Waals functional, with spin. DFT starts from a learned potential's guess (PET-MAD or PET-OMat) where that lies near the starting structure, and from the starting structure too where the guess goes far. A few collinear magnetic orders are tried wherever a moment survives, and the relaxation keeps the starting symmetry unless such an order lowers it. All this is at 0 K, for perfectly ordered crystals, without zero-point energy, spin–orbit coupling or a Hubbard U. VASP gives the energies, forces and stresses, and our own optimiser moves the atoms and the cell, with the stress corrected for the finite cutoff.", "caveats": ["Spin–orbit coupling, which is left out, may narrow this gap. In our tests on 186 insulators with lead, pooled over methods from PBE and r²SCAN to hybrids and G₀W₀, it took 0.3 eV off the gap in the median, and up to 1.4."]}, "structure": {"origin_choice": 2, "cell": {"a": 4.232, "c": 7.658}, "sites": [["Pb", "2c", 0.25, 0.25, 0.1928], ["Br", "2c", 0.25, 0.25, 0.6469], ["F", "2a", 0.75, 0.25, 0]], "relaxed_in": "rVV10", "starting_structure": "a measured one from the Crystallography Open Database", "before_relaxation": {"space_group": "P4/nmm", "origin_choice": 2, "cell": {"a": 4.18, "c": 7.59}, "sites": [["Pb", "2c", 0.25, 0.25, 0.195], ["Br", "2c", 0.25, 0.25, 0.65], ["F", "2a", 0.75, 0.25, 0]]}}, "values": {"volume_Å3_per_atom": 22.86, "density_g_per_cm3": 7.41, "formation_energy_eV_per_atom": -1.772, "band_gap_eV": 2.44, "least_direct_gap_eV": 2.44, "magnetic_order": "none"}, "measured": ["Measured at an unlisted temperature: a = 4.180 Å and c = 7.590 Å (Bannister, Mineralogical Magazine and Journal of the Mineralogical Society, 1935; COD 9011785). Cells that old were often given in kX units, and so may be 0.2% too short. The relaxed volume is 3.4% larger. In the measured cell, the relaxed fractional coordinates put every atom within 0.03 Å of its measured place."], "notes_on_the_results": {"notes": ["Relaxed PbBrF: space group P4/nmm, 6 atoms in the primitive cell, 22.86 Å³ per atom, 7.41 g/cm³", "Neighbours: Pb has 4 F at 2.58 Å and 5 Br (4 at 3.23 and 1 at 3.48 Å). Br has 5 Pb (4 at 3.23 and 1 at 3.48 Å). F has 4 Pb at 2.58 Å.", "Formation energy: −1.772 eV per atom, from fcc Pb (space group Fm-3m), solid Br₂ (space group Cmce) and F₂ molecules.", "Magnetism: no moments survive from a start with parallel spins.", "Band gap (rVV10): 2.44 eV, direct, at Z. Spin–orbit coupling, which is left out, may narrow this gap. In our tests on 186 insulators with lead, pooled over methods from PBE and r²SCAN to hybrids and G₀W₀, it took 0.3 eV off the gap in the median, and up to 1.4."]}, "run_times": {"this_calculation": ["VASP, rVV10 single point (6 atoms, 36 k-points, spin-polarised, light settings): 22 s on 16 vCPUs (AMD EPYC).", "The learned potential PET-OMat, finite-difference Hessian to precondition DFT's relaxation, 2 runs (6 atoms): 10 s each on 4 vCPUs (AMD EPYC).", "VASP, rVV10 relaxation, 2 runs (6 atoms): 69 s (36 k-points, 4 steps) and 93 s (150 k-points, 3 steps) on 16 vCPUs (AMD EPYC).", "VASP, rVV10 single point with band energies (6 atoms, 64 k-points, bands at 87 k-points): 57 s on 16 vCPUs (AMD EPYC).", "Together these used 66 vCPU-minutes."]}}